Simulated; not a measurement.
{"formula": "Bi4Ir6O19", "space_group": "I23", "property": "plasma frequency and Fermi velocity", "method": {"name": "r²SCAN", "program": "The DFT code and BoltzTraP2 26.3.1", "known_error": "In our tests on 28 metals, its plasma frequencies missed the measured ones by 13% in the median and were mostly too high, most of all in the magnets Fe and FeSn, at 1.7 and 2.6 times the measured."}, "notes": ["BoltzTraP2 interpolated the bands from 280 irreducible k-points. The sums over the Fermi surface are at 300 K, without spin–orbit coupling, averaged over magnetic domains. The plasma frequency is Drude's, unscreened. All electrons are taken to have one mean free path λ, which isn't calculated. Correlations that make electrons heavier are left out.", "These are the figures of the magnetic order that is given, and can change much with that order.", "The remaining notes are on the crystal's structure and ground state.", "Without a U, r²SCAN can turn an insulating oxide or halide with moments into a metal.", "The magnetic orders were compared without spin–orbit coupling, which is strong on Ir, and can change which is lowest.", "r²SCAN can give a metal moments that are too large, or that the real one lacks, and can choose the wrong order."], "structure": {"cell": {"a": 8.994}, "sites": [["Bi", "8c", 0.1531, 0.1531, 0.1531], ["Ir", "12e", 0.1488, 0.5, 0], ["O", "2a", 0, 0, 0], ["O", "12d", 0.3256, 0, 0], ["O", "24f", 0.0116, 0.2834, 0.6662]], "relaxed_in": "r²SCAN", "starting_structure": "a calculated one from the Alexandria database"}, "values": {"plasma_frequency_eV": 1.0, "rms_fermi_velocity_1e5_m_per_s": 1.51, "resistivity_times_mean_free_path_1e-16_ohm_m2": 82.0, "spin_polarisation_of_current_percent": 9}, "ground_state": {"method": "r²SCAN", "program": "dft", "energy_above_hull_meV_per_atom": 99, "magnetic_order": "ferrimagnetic"}, "notes_on_the_results": {"notes": ["The mean plasma frequency is 0.73 eV for the majority spin and 0.67 eV for the minority spin, which add in squares. In these sums the two spins have 0.09 and 0.12 states per eV and atom, with root-mean-square velocities of 1.72 and 1.33 × 10⁵ m/s. With one relaxation time, the current's spin polarisation is 9%, in favour of the majority spin.", "The remaining notes are on the crystal's structure and ground state.", "Spin–orbit coupling takes the ground state's density of states at the Fermi level from 0.21 to 0.29 per eV per atom."]}, "run_times": {"this_property": ["r²SCAN single point with band energies, 5 runs (29 atoms, 256 k-points, spin-polarised): from 95 s (bands at 102 k-points) to 5.1 min (bands at 320 k-points) on 16 vCPUs (AMD EPYC), summing to 16 min.", "BoltzTraP2, band interpolation and Boltzmann transport, 3 runs (29 atoms, 15 bands): from 4 s (46 irreducible k-points) to 4 s (280 irreducible k-points) on 4 vCPUs (Intel Xeon), summing to 12 s.", "Together these used 4.4 vCPU-hours."]}}